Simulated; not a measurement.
{"film": "amorphous In–Ga–Zn oxide (In:Ga:Zn = 10:1:1)", "defect": "an added H₂ molecule", "series": "H₂ molecules in amorphous In–Ga–Zn oxide (In:Ga:Zn = 10:1:1), from site to site", "method": "Plane-wave PAW DFT in our DFT code, at the one k-point (¼, ¼, ¼) and at the film's own fixed lattice. r²SCAN found the structures, with the middle of a smooth cutoff at 330 eV in the searches and then at 540 eV. HSE06, DD-PBE0 and HISS are single points at those structures, at 510 eV. DD-PBE0 has 1/ε∞ = 0.25 of exact exchange, by the film's calculated ε∞, and HISS is a double range-separated hybrid. An even number of electrons was relaxed without spin, and then tested for a lower magnetic state in r²SCAN, but in the hybrids only at saddles with a narrow gap. \"HSE06, relaxed\" is no single point, but has each structure converged again in HSE06. At each charge DFT relaxed starting structures about the site, and for a full shell that stayed there a learned potential proposed more. The lowest form at the site was taken, which needn't be the lowest in the cell. Where hops were searched, it then settled, step by step, into any lower minimum that it reaches with its electrons kept, either over less than 0.2 eV or, if that minimum is no hop away, by a way no higher than its lowest hop. Values are for the settled form unless they say otherwise. Only intact H₂ was searched, and a split pair may lie lower. Its turning is treated as a harmonic vibration, which is crude in a wide void. A formation energy has the Fermi level at the conduction edge, counts O from ½O₂ and H from ½H₂ at rest, and has Kumagai and Oba's correction for a charge's images. A level (q/q′) is the Fermi level at which those charges tie. Levels are counted from the same method's conduction edge in the perfect cell, with its atoms at rest, so a negative one is in the gap and a positive one in the band. That edge is at Γ, from a 2×2×2 mesh. Electrons that spread over more than a quarter of the atoms are the band's, and give no value. Atoms' shares and charges, lengths and harmonic wavenumbers are r²SCAN's. A free energy adds the ideal gas and three modes for each atom that comes or goes, and no other change in the film's vibrations or edges. To see whether the glass itself had relaxed, each full shell's form was undone, with any missing O put back in the best of up to 25 holes. A form one hop away wasn't, and may include such a gain. It's the end of one of the lowest few hops, and others may end lower. In, Ga and Zn count as bonded to O within 2.65, 2.35 and 2.5 Å, and to H within 2.45, 2.2 and 2.25. A bond to O is broken or made if it passes that by 0.15 Å on both sides. Coordinates are in Å from the O, the vacant site, the H or the middle of two H.", "film's_making": "The film is modelled by 7 cubic, periodic and stoichiometric cells of 177 atoms, with no surface and no hydrogen of their own. A learned potential cooled each from a melt, at 30 K/ps from 1,900 to 700 K, at no pressure. Most compositions were cooled more slowly, but those like this one then tend to crystallise. 1 more of this film's cells was dropped for beginning to crystallise. r²SCAN relaxed the cells to zero pressure, though a cube keeps a shear stress of about 1 GPa, and aged them: it put a vacancy (neutral, and +2) or a proton at each O, or a hydride beside each metal atom, relaxed, undid that and relaxed again, and kept any form that was over 0.04 eV lower with no O–O or metal–metal bond. A wider search can still find lower ones. A sputtered or ALD film isn't made so, and its structure may differ.", "known_errors": "At 34 sites r²SCAN's search was repeated with twice the effort and another seed. Of their 60 forms, 49 kept their energy within 0.05 eV. Seven came out lower, by up to 0.4 eV (about 30% of r²SCAN's gap), and four higher, by up to 0.75. Forms in five compositions were relaxed again in cells eight times as large, in r²SCAN at the lower cutoff and with no new search. Some bare vacancies then gave their electrons to the band, and fell by 0.4 to 1.5 eV (30% of r²SCAN's gap or more), so the small cell can hold forms that a film wouldn't. They were all three neutral ones whose filled level lay within 0.3 eV of the conduction edge, three of 13 from there to 0.7, and seven of nine at +1 within 0.6, but none of 13 deeper forms. With electrons kept at the defect, 39 levels moved by 0.05 eV (root mean square; 4% of that gap), and 81 formation energies by 0.06, but 20 others, in which more than five atoms move over 0.5 Å, by 0.18 (15%). At the same structures, 16 r²SCAN levels differed in VASP by 0.04 eV, and 40 formation energies by 0.07 (root mean squares; 3 and 5% of the gap). From each method's conduction edge, 29 levels lay on average 0.57 eV higher in r²SCAN than in the RPA with G₀W₀'s edge, and 0.40 higher in HSE06 (19 and 14% of G₀W₀'s gap). DD-PBE0's and HISS's differed from the RPA's by 2 and 5% of it (root mean squares), though their gaps are 17% wider.", "lab_check": "We found no measured energy of H₂ in such a film, so that is unchecked. In crystalline ZnO, r²SCAN's harmonic H–H stretch was 1.4% under the one that measured lines imply.", "cell": {"atoms": "In60 Ga6 Zn6 O105", "side_Å": 13.35, "film's_density_g/cm³": 6.57}, "site": "cell 5, site 114, an O that was chosen beside its cell's widest void", "cell's_gap_eV": {"r²SCAN": 0.99, "HSE06": 2.01, "DD-PBE0": 2.7, "HISS": 2.91, "HSE06, relaxed": 2.12}, "charges": [{"charge": "0", "starting_structures": "33, of which 6 went to another place or bonding", "hydrogen_is": "one H on metal and a hydroxyl", "hydrogen": [{"nearest_O_Å": 0.975, "next_O_Å": 1.92, "between_those_O_Å": 2.56, "nearest_O's_metals": "In at 2.10 Å (6 O), In at 2.26 Å (6 O), In at 2.32 Å (5 O)", "other_H_Å": 2.173, "Bader_charge_e": 0.6}, {"nearest_O_Å": 2.627, "its_metals": "In at 1.89 Å (4 O), In at 2.02 Å (5 O)", "other_H_Å": 2.173, "Bader_charge_e": -0.47}], "from_the_chosen_site_Å": 2.2, "film's_change": {"furthest_move": "In by 0.84 Å", "move_over_0.5_Å": "1 In", "bonds_broken": "1 In–O"}, "atoms_within_3.5_Å_xyz": "H -0.74 -0.79 0.10; H 0.74 0.79 -0.10; O -1.24 -1.47 0.58; O -1.10 -0.42 -1.75; In 2.01 0.23 -1.39; In 0.30 1.94 1.51; O 2.33 -1.44 -0.15; In -2.30 1.26 -1.09; O -0.50 0.48 2.78; O -0.88 2.85 -0.16; O -2.82 0.89 0.84; O 2.24 0.80 2.09; Ga 2.68 -0.93 1.54; In -0.03 -2.90 1.53; In -1.59 -2.47 -1.48; In -2.25 -0.49 2.36; O 1.20 1.61 -2.71; O 0.26 -3.37 -0.75", "H's_wavenumbers_cm⁻¹": [3538, 1379, 960, 792, 764, 659], "formation_energy_eV": {"r²SCAN": -0.41, "HSE06": -0.3, "DD-PBE0": -0.31, "HISS": -0.27, "HSE06, relaxed": -0.33}, "to_add_for_a_free_energy_eV": {"for its H, against 0.05 bar of H₂": {"100 °C": 0.73, "250 °C": 0.98, "400 °C": 1.22}}}], "notes": ["At charge 0, it settled outside the places or the bonding that were searched, and the values are for where it went."], "note_on_the_runs": "A run of rough relaxations has up to four, with the time of all and the steps of the longest.", "run_times": ["rough r²SCAN relaxations of a search, in our DFT code, 11 runs (177 to 179 atoms): 34 to 509 s each on 8 vCPUs (AMD EPYC, Intel Xeon).", "relaxations with a learned potential, and not DFT (179 atoms): 10 s on one shared H100.", "rough r²SCAN relaxations of a search, in our DFT code, 2 runs (177 atoms): 71 to 101 s each on 4 vCPUs (AMD EPYC).", "r²SCAN relaxation and single point, in our DFT code (179 atoms): 212 s on 8 vCPUs (AMD EPYC).", "single points in HSE06, DD-PBE0, HISS, with the search for lower states, in our DFT code (179 atoms): 57 s on one H100.", "HSE06 relaxation and single point, in our DFT code (179 atoms): 28 s on one H100.", "r²SCAN force constants by finite differences, in our DFT code (179 atoms): 578 s on 8 vCPUs (AMD EPYC).", "the molecule H₂ in each method, in our DFT code (2 atoms): 65 s on one H200.", "r²SCAN relaxation and single point, in our DFT code (177 atoms): 12 s on one H200.", "single points in HSE06, DD-PBE0, HISS, with the search for lower states, in our DFT code (177 atoms): 42 s on one H200.", "HSE06 relaxation and single point, in our DFT code (177 atoms): 22 s on one H200.", "single points in r²SCAN, HSE06, DD-PBE0, HISS, with the search for lower states, in our DFT code (177 atoms): 136 s on one H200.", "single points in HSE06, with the search for lower states, in our DFT code (177 atoms): 42 s on one H200."]}